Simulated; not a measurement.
{"formula": "C7H6F2", "space_group": "P2_1/c", "property": "effective masses", "method": {"name": "r²SCAN+rVV10 without spin–orbit coupling or phonons, as the bare bands' conductivity masses, averaged over each edge's carriers at 300 K", "program": "The DFT code and BoltzTraP2 26.3.1"}, "notes": ["A carrier's mass is the harmonic mean over directions.", "The distance to the next band is the least at one k-point, among the states within 0.1 eV of the edge.", "Coordinates of k are in the reciprocal axes of the conventional cell.", "The remaining notes are on the crystal's structure and ground state.", "In a crystal of molecules, the gap in r²SCAN+rVV10 was typically 35 to 45% narrower than by G₀W₀ in our tests."], "caution": "Some of these results are doubtful; see the notes after them.", "structure": {"cell": {"a": 5.809, "b": 7.63, "c": 13.051, "beta": 102.72}, "sites": [["C", "4e", -0.0131, 0.0876, 0.1374], ["C", "4e", -0.0003, 0.0433, 0.2422], ["C", "4e", 0.1767, 0.1693, 0.1085], ["C", "4e", 0.1993, 0.084, 0.3184], ["C", "4e", 0.379, 0.2085, 0.1844], ["C", "4e", 0.3888, 0.168, 0.2892], ["C", "4e", 0.4033, 0.7236, 0.1284], ["H", "4e", 0.1468, 0.023, 0.7356], ["H", "4e", 0.1717, 0.5583, 0.4211], ["H", "4e", 0.1683, 0.2038, 0.0273], ["H", "4e", 0.2086, 0.0509, 0.4], ["H", "4e", 0.2683, 0.7065, 0.6588], ["H", "4e", 0.4731, 0.7265, 0.8377], ["F", "4e", 0.2971, 0.5828, 0.0706], ["F", "4e", 0.4764, 0.669, 0.5567]], "relaxed_in": "r²SCAN+rVV10", "starting_structure": "a measured one from the Crystallography Open Database"}, "values": {"electron_mass_mₑ": 2.7, "electron_masses_by_direction_mₑ": {"along a": 1.5, "along b": 3.3, "normal to the ab plane": 6.3}, "electron_density_of_states_mass_mₑ": 2.9, "effective_density_of_conduction_states_at_300_K_per_cm3": 1.3e+20, "conduction_bottom_at": "Γ", "distance_to_the_next_conduction_band_eV": 0.0, "hole_mass_mₑ": 7.1, "hole_masses_by_direction_mₑ": {"along b": 4.4, "at 5° from a": 7.0, "at 5° from the normal to the ab plane": 19}, "hole_density_of_states_mass_mₑ": 9.5, "effective_density_of_valence_states_at_300_K_per_cm3": 7.3e+20, "valence_top_at": "near k = (0.38, 0, 0)", "distance_to_the_next_valence_band_eV": 0.0}, "ground_state": {"method": "r²SCAN+rVV10", "program": "dft", "energy_above_hull_meV_per_atom": 193, "magnetic_order": "none"}, "notes_on_the_results": {"notes": ["The remaining notes are on the crystal's structure and ground state.", "Its volume ends 7% smaller than in the measured structure from which it began. The calculation leaves out thermal and zero-point expansion."], "on_the_method": {"known_error": "We have no test on crystals of molecules or on bands as narrow as its holes', whose masses depend strongly on the functional, and whose real carriers often hop as small polarons."}}, "run_times": {"this_property": ["r²SCAN+rVV10 single point with band energies, 6 runs (60 atoms, 24 k-points): from 7 s (bands at 1 k-point) to 45 s (bands at 320 k-points) on 16 vCPUs (AMD EPYC), summing to 2.8 min.", "BoltzTraP2, band interpolation and Boltzmann transport (60 atoms, 12 bands, 506 irreducible k-points): 7 s on 4 vCPUs (AMD EPYC).", "Together these used 45 vCPU-minutes."]}}